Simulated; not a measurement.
{"material": "amorphous SiO₂/largely crystalline HfO₂ with an oxide layer of 75% Sn and 25% Sr", "family": "dipole layers between amorphous silica and largely crystalline hafnia", "design": {"dopant": "Sr", "codopant": "Sn", "share": 75}, "added_cations_1e14_per_cm2": {"Sn": 5.44, "Sr": 1.81}, "method": "Learned potentials made this structure. NEP89 quenched the two films, and PET-MAD relaxed them, and then, with every mass set to 25 u, melted the middle of the stack at 5000 K, held it at 3200 K for 4.5 ps, cooled it to 1400 K in 9 ps and then to 100 K, and relaxed it. r²SCAN at 500 eV (PAW, Γ point, dipole correction) then relaxed it for up to 12 steps, towards 0.12 eV/Å. Atoms tagged 0 stayed where the potentials put them, and those tagged 2 moved as one body. The undoped stacks' and crystalline oxides' values were calculated beforehand in the DFT code, with the same PAW files. A threshold shift is the vacuum step of a blank, which is the same stack with a layer of HfO₂, less this stack's.", "check_against_measurements": "This method missed its check: for six elements, differences between mean shifts were 0.32 V off, where 0.25 was allowed and predicting no change gives 0.44. That supports a large change's direction, and not its size. The other quantities are unchecked. No measured shift was compared for Sn. Measured with Sr alone, in other stacks: the most negative of five caps of unknown dose (Kirsch et al., Applied Physics Letters, 2008), whose shifts were 0.25 to 0.6 V in size (Sivasubramani et al., VLSI Symposium 2007).", "limits": "There is no silicon channel, gate metal or fixed charge, and the layer was put at the interface by hand. The potentials have no explicit long-range electrostatics. PET-MAD's energies favour large dipoles more than r²SCAN's do, so it probably exaggerates differences between layers. The slab's free faces can set its gap. The melt's height is fixed by an assumed volume for each oxide, which the added thickness mostly repeats.", "note": "This is one small glass. Its step scatters from glass to glass by 0.6 to 1.2 V, depending on the layer, so only the mean of many is a prediction. A state's shares are as the DFT code divides it among the atoms, and another division would give other shares.", "zero_of_the_shifts": "The blank only adds HfO₂ to HfO₂, which should shift nothing, yet its vacuum step lies 0.26 ± 0.05 V from that of the stack with no layer, for an unknown cause. So the zero of these shifts is unsure by about that much, and those from the blank were mostly more negative than the measured ones.", "threshold_shift_of_all_cells_V": {"mean": -0.288, "standard_error": 0.073, "cells": 123, "mean_from_the_stack_with_no_layer": -0.022}, "r2SCAN": {"vacuum_step_hafnia_less_silica_eV": -1.071, "slab_gap_eV": 3.259, "highest_filled_state_shares": {"O": 0.95, "Si": 0.0, "Hf": 0.05, "Sn": 0.0, "Sr": 0.0}, "lowest_empty_state_shares": {"O": 0.61, "Si": 0.02, "Hf": 0.04, "Sn": 0.31, "Sr": 0.01}, "threshold_shift_V": -0.706, "largest_force_left_eV_per_angstrom": 0.11, "dopants": {"Sn": {"effective_coordination_number": 5.15, "oxygen_bond_angstrom": 2.031, "share_of_its_oxygens_on_Si": 0.21, "share_of_its_oxygens_on_Hf": 0.67}, "Sr": {"effective_coordination_number": 4.37, "oxygen_bond_angstrom": 2.519, "share_of_its_oxygens_on_Si": 0.3, "share_of_its_oxygens_on_Hf": 0.6}}, "Si_O_Si_bridges": 44, "oxygens_on_one_Si": 8, "O_O_bonds": 0}, "structure_from_the_learned_potentials": {"cell_angstrom": [10.5, 10.5, 30.0], "elements": "O O Si O Si Si Si O O O O Si O O O O O O O Si O Si O Si O Si Si O O Si O Si O O O O O Si O O Si O Si Si O O Si O O O O Si Si O O O Si O Si O O O O O O O O Si O Si Si O O O O O Hf O O Hf Hf Hf O O Hf O O O O O Hf O O Hf Hf Hf Hf O O O O O Hf O Hf O O O Hf O O O O O O O Hf Hf Hf Hf Hf O Hf Hf O O O O O O Hf O O Hf O O O Hf O O Hf O O O Sn O O Sn O O O Sn O O O Sn O Sn Sr O O O Sr Sn O O", "tags": "1010111001001001011010101001001001000011101110100000010011100111011000101121211111112112222112121211112112212112222211111121211111112111122111111111111111111111111111", "positions_angstrom": [[3.743, 1.59, 10.281], [4.858, 1.587, 7.842], [5.002, 6.859, 9.709], [4.294, 5.002, 6.92], [9.208, 0.733, 14.093], [4.932, 2.199, 11.27], [2.632, 8.394, 13.406], [9.667, 4.363, 6.325], [8.791, 8.791, 8.468], [9.114, 5.978, 18.604], [9.619, 6.216, 7.988], [8.195, 3.984, 6.946], [4.285, 5.817, 10.718], [8.882, 0.385, 5.374], [7.023, 5.058, 6.589], [8.174, 2.152, 10.91], [2.601, 3.229, 6.109], [5.992, 3.083, 10.327], [9.56, 0.582, 12.502], [2.325, 1.642, 6.21], [6.566, 9.767, 16.598], [7.65, 1.052, 6.219], [5.47, 0.764, 11.885], [9.894, 7.629, 8.724], [3.564, 7.279, 12.691], [5.708, 5.776, 7.177], [1.197, 8.036, 6.449], [9.984, 6.146, 12.318], [0.794, 8.129, 8.046], [0.125, 5.529, 6.894], [5.823, 7.997, 10.528], [8.999, 10.402, 8.474], [2.305, 1.253, 7.813], [1.137, 8.249, 12.675], [0.942, 1.291, 5.467], [7.701, 0.554, 7.771], [5.988, 5.991, 8.765], [3.509, 1.893, 8.72], [7.653, 9.77, 11.304], [7.595, 7.145, 12.301], [3.05, 6.065, 11.722], [0.524, 9.231, 5.596], [6.774, 8.471, 11.752], [4.944, 10.343, 13.117], [2.814, 3.134, 15.245], [8.339, 3.732, 8.542], [0.475, 7.192, 11.577], [3.242, 3.494, 8.729], [4.696, 9.592, 7.286], [5.389, 7.23, 6.516], [7.774, 2.646, 6.166], [4.857, 0.524, 6.584], [4.173, 8.086, 7.193], [8.005, 4.881, 10.809], [3.883, 7.493, 8.687], [3.593, 0.827, 5.601], [7.604, 3.461, 10.083], [3.329, 9.854, 12.974], [8.418, 5.687, 12.169], [1.544, 5.079, 7.554], [6.196, 0.616, 5.686], [5.893, 8.984, 13.054], [2.594, 4.892, 12.708], [10.072, 7.71, 10.341], [0.556, 6.672, 5.828], [9.515, 0.336, 9.911], [1.745, 6.48, 10.872], [10.387, 0.167, 5.954], [2.803, 8.039, 6.332], [2.924, 4.26, 7.324], [8.618, 0.603, 11.204], [10.269, 0.291, 7.564], [4.972, 2.777, 21.109], [8.482, 1.054, 21.777], [6.016, 4.504, 22.803], [7.067, 10.107, 20.178], [1.742, 6.25, 23.78], [4.964, 6.138, 21.106], [2.631, 8.289, 15.017], [1.87, 6.188, 19.792], [5.715, 6.612, 19.007], [0.136, 9.91, 16.773], [1.341, 5.603, 17.828], [8.409, 8.032, 21.76], [9.427, 1.002, 23.557], [7.396, 6.244, 20.271], [9.316, 0.517, 17.592], [6.015, 1.004, 22.81], [8.213, 2.752, 23.904], [3.071, 8.002, 23.741], [6.904, 6.256, 22.184], [7.284, 2.998, 15.94], [5.663, 4.836, 14.586], [1.742, 9.748, 23.783], [3.973, 8.009, 21.759], [6.905, 2.753, 22.185], [1.278, 2.904, 20.039], [8.211, 6.246, 23.9], [3.193, 5.653, 15.667], [3.637, 6.423, 18.4], [1.781, 0.466, 16.164], [7.29, 2.754, 20.167], [9.429, 4.502, 23.545], [0.097, 4.477, 15.795], [5.467, 2.565, 18.927], [3.067, 1.0, 23.731], [10.49, 2.744, 22.841], [6.701, 4.531, 18.486], [6.905, 9.754, 22.188], [8.414, 4.458, 21.795], [2.525, 6.138, 21.905], [8.21, 9.748, 23.91], [10.489, 6.25, 22.844], [10.489, 9.748, 22.853], [6.014, 8.004, 22.811], [0.702, 4.497, 24.617], [3.91, 4.484, 21.863], [3.994, 1.004, 21.898], [5.866, 9.737, 18.528], [8.739, 4.378, 19.785], [6.336, 1.065, 15.907], [0.997, 1.005, 20.438], [9.427, 8.002, 23.553], [8.771, 7.809, 19.718], [3.069, 4.504, 23.729], [5.639, 6.745, 16.788], [9.923, 7.972, 16.685], [2.445, 9.866, 21.911], [6.85, 1.25, 18.248], [2.127, 2.496, 18.189], [2.646, 4.157, 16.996], [4.868, 9.779, 21.727], [0.702, 1.002, 24.626], [8.609, 0.978, 19.473], [9.736, 2.711, 19.273], [2.61, 8.047, 20.266], [0.249, 7.498, 19.967], [1.741, 2.749, 23.778], [0.7, 7.996, 24.625], [7.208, 8.047, 18.392], [1.076, 9.491, 20.319], [2.931, 4.367, 19.994], [0.314, 4.711, 20.311], [2.509, 2.739, 21.883], [3.891, 4.29, 14.045], [8.166, 5.579, 15.99], [4.345, 2.948, 12.559], [2.985, 0.554, 17.747], [4.58, 3.888, 17.472], [4.22, 0.842, 19.527], [10.092, 10.105, 14.819], [8.88, 3.845, 14.98], [7.658, 0.601, 14.404], [9.851, 2.193, 14.444], [8.176, 4.635, 13.342], [3.665, 7.405, 16.583], [4.942, 0.632, 14.508], [6.254, 4.757, 16.483], [1.867, 1.316, 14.017], [5.143, 8.29, 19.799], [9.566, 9.684, 19.823], [4.712, 1.418, 17.142], [7.554, 8.001, 15.48], [10.09, 6.026, 16.911], [1.504, 9.77, 18.387], [4.047, 9.216, 17.437]]}, "structure_after_r2SCAN": {"cell_angstrom": [10.5, 10.5, 30.0], "elements": "O O Si O Si Si Si O O O O Si O O O O O O O Si O Si O Si O Si Si O O Si O Si O O O O O Si O O Si O Si Si O O Si O O O O Si Si O O O Si O Si O O O O O O O O Si O Si Si O O O O O Hf O O Hf Hf Hf O O Hf O O O O O Hf O O Hf Hf Hf Hf O O O O O Hf O Hf O O O Hf O O O O O O O Hf Hf Hf Hf Hf O Hf Hf O O O O O O Hf O O Hf O O O Hf O O Hf O O O Sn O O Sn O O O Sn O O O Sn O Sn Sr O O O Sr Sn O O", "tags": "1010111001001001011010101001001001000011101110100000010011100111011000101121211111112112222112121211112112212112222211111121211111112111122111111111111111111111111111", "positions_angstrom": [[3.737, 1.585, 10.275], [4.858, 1.587, 7.842], [5.005, 6.861, 9.706], [4.294, 5.002, 6.92], [9.306, 0.746, 14.008], [4.92, 2.209, 11.261], [2.629, 8.444, 13.339], [9.667, 4.363, 6.325], [8.791, 8.791, 8.468], [9.166, 6.024, 18.44], [9.619, 6.216, 7.988], [8.195, 3.984, 6.946], [4.293, 5.822, 10.715], [8.882, 0.385, 5.374], [7.023, 5.058, 6.589], [8.162, 2.171, 10.89], [2.601, 3.229, 6.109], [5.976, 3.118, 10.338], [9.635, 0.622, 12.418], [2.325, 1.642, 6.21], [6.604, 9.77, 16.447], [7.65, 1.052, 6.219], [5.502, 0.782, 11.843], [9.894, 7.629, 8.724], [3.559, 7.322, 12.636], [5.708, 5.776, 7.177], [1.197, 8.036, 6.449], [9.988, 6.165, 12.312], [0.794, 8.129, 8.046], [0.125, 5.529, 6.894], [5.839, 8.008, 10.5], [8.999, 10.402, 8.474], [2.305, 1.253, 7.813], [1.142, 8.287, 12.612], [0.942, 1.291, 5.467], [7.701, 0.554, 7.771], [5.988, 5.991, 8.765], [3.509, 1.893, 8.72], [7.681, 9.776, 11.292], [7.604, 7.153, 12.283], [3.05, 6.078, 11.707], [0.524, 9.231, 5.596], [6.79, 8.481, 11.723], [4.97, 10.364, 13.076], [2.901, 3.182, 15.319], [8.339, 3.732, 8.542], [0.483, 7.199, 11.556], [3.242, 3.494, 8.729], [4.696, 9.592, 7.286], [5.389, 7.23, 6.516], [7.774, 2.646, 6.166], [4.857, 0.524, 6.584], [4.173, 8.086, 7.193], [7.999, 4.925, 10.75], [3.883, 7.493, 8.687], [3.593, 0.827, 5.601], [7.593, 3.481, 10.074], [3.355, 9.891, 12.928], [8.428, 5.696, 12.121], [1.544, 5.079, 7.554], [6.196, 0.616, 5.686], [5.91, 8.996, 13.022], [2.606, 4.913, 12.701], [10.066, 7.71, 10.332], [0.556, 6.672, 5.828], [9.523, 0.36, 9.891], [1.739, 6.466, 10.852], [10.387, 0.167, 5.954], [2.803, 8.039, 6.332], [2.924, 4.26, 7.324], [8.626, 0.628, 11.18], [10.269, 0.291, 7.564], [4.967, 2.786, 20.912], [8.475, 1.045, 21.592], [5.999, 4.501, 22.61], [7.1, 10.103, 19.998], [1.724, 6.247, 23.587], [4.956, 6.111, 20.904], [2.611, 8.306, 14.944], [1.821, 6.215, 19.672], [5.725, 6.58, 18.828], [0.198, 9.945, 16.64], [1.315, 5.65, 17.716], [8.387, 8.049, 21.573], [9.409, 0.999, 23.365], [7.394, 6.249, 20.091], [9.361, 0.592, 17.364], [5.998, 1.0, 22.617], [8.195, 2.748, 23.711], [3.054, 7.999, 23.548], [6.887, 6.253, 21.992], [7.404, 3.027, 15.83], [5.714, 4.79, 14.471], [1.724, 9.744, 23.59], [3.976, 8.001, 21.564], [6.888, 2.75, 21.992], [1.208, 2.902, 19.862], [8.193, 6.243, 23.707], [3.234, 5.683, 15.571], [3.62, 6.374, 18.208], [1.839, 0.488, 15.995], [7.304, 2.728, 19.993], [9.411, 4.499, 23.352], [0.175, 4.587, 15.573], [5.527, 2.551, 18.778], [3.05, 0.997, 23.538], [10.473, 2.741, 22.648], [6.869, 4.534, 18.312], [6.888, 9.751, 21.995], [8.381, 4.457, 21.61], [2.528, 6.137, 21.723], [8.193, 9.745, 23.718], [10.472, 6.246, 22.651], [10.472, 9.745, 22.66], [5.997, 8.001, 22.619], [0.684, 4.494, 24.424], [3.888, 4.471, 21.666], [3.993, 0.998, 21.723], [5.909, 9.715, 18.366], [8.719, 4.408, 19.592], [6.455, 1.094, 15.811], [0.726, 1.029, 20.255], [9.41, 7.999, 23.36], [8.766, 7.81, 19.534], [3.052, 4.501, 23.536], [5.672, 6.744, 16.628], [9.978, 8.017, 16.564], [2.41, 9.927, 21.705], [6.916, 1.236, 18.073], [2.158, 2.512, 18.06], [2.771, 4.283, 17.066], [4.853, 9.772, 21.518], [0.684, 0.999, 24.434], [8.694, 1.0, 19.279], [9.715, 2.788, 18.989], [2.621, 8.062, 20.075], [0.239, 7.523, 19.937], [1.723, 2.746, 23.585], [0.683, 7.993, 24.432], [7.213, 8.027, 18.202], [1.054, 9.507, 20.142], [2.894, 4.381, 19.779], [0.293, 4.712, 20.189], [2.486, 2.714, 21.674], [3.896, 4.314, 14.045], [8.233, 5.627, 15.816], [4.272, 2.909, 12.554], [3.05, 0.606, 17.554], [4.719, 3.958, 17.442], [4.234, 0.845, 19.35], [10.159, 10.082, 14.692], [8.985, 3.855, 14.854], [7.748, 0.63, 14.297], [9.964, 2.196, 14.375], [8.202, 4.569, 13.224], [3.706, 7.442, 16.445], [5.005, 0.658, 14.454], [6.372, 4.777, 16.336], [1.979, 1.484, 13.909], [5.169, 8.248, 19.616], [9.568, 9.654, 19.511], [4.786, 1.478, 17.0], [7.629, 8.057, 15.332], [10.12, 6.071, 16.735], [1.571, 9.835, 18.247], [4.094, 9.239, 17.279]]}, "run_times": ["melt and quench of 2 cells with the learned potential PET-MAD, 64 runs (166 atoms): 2,169 to 5,450 s each on 4 vCPUs (AMD EPYC, Intel Xeon).", "r²SCAN relaxation, 127 runs (166 atoms): 110 to 1,096 s each on 16 vCPUs (AMD EPYC, Intel Xeon).", "HSE06 single point, 4 runs (166 atoms): 696 to 1,161 s each on 16 vCPUs (Intel Xeon)."]}